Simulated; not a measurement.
{"formula": "Ba2Pd4Ga3Si", "space_group": "P-4m2", "property": "relaxed structure and formation energy", "method": {"name": "r²SCAN", "program": "dft", "known_error": "On alloys and other crystals with few anions or none in our tests, it missed measured formation enthalpies by 0.05 eV per atom and volumes by 1.5% on average. Its competing phases and elements may have used any of our builds. Put on one zero, their energies agreed within 0.13 meV per atom in nine of ten, but about one magnetic run in fifty ended in another state."}, "notes": ["A learned potential took the relaxation's first steps, and DFT finished it. No distortion of lower symmetry was looked for, except any that an order of spins or orbitals brings, so the crystal may be unstable against one.", "The hull is built from a list of measured and predicted phases of these elements, in the same method. Most of those were relaxed by a learned potential and then loosely by DFT, which in a few left the potential's cell as it was.", "In our tests the cohesive energies of 22 transition metals missed by 0.4 eV per atom on average, and a compound carries its elements' errors in proportion.", "The states at the Fermi level are averaged over about 0.1 eV.", "A label such as Pd1 counts that element's sites, in the structure's order.", "Our list of phases has no other structure of this formula, so none was compared."], "values": {"formation_energy_eV_per_atom": -0.678, "energy_above_hull_meV_per_atom": 69, "cohesive_energy_eV_per_atom": 4.04, "band_gap_eV": 0.0, "states_at_fermi_level_per_eV_per_atom": 0.53, "unenhanced_sommerfeld_coefficient_mJ_per_K2_per_mol_of_atoms": 1.26, "density_g_per_cm3": 7.42, "volume_Å3_per_atom": 20.99, "magnetic_order": "none", "dimensions_of_bonding": 3, "is_polar": false, "nearest_neighbours_Å": {"Pd–Ga": 2.54, "Pd–Si": 2.54, "Ba–Ga": 3.43}, "neighbours": {"Ba": "6 Ga (2 at 3.43 and 4 at 3.46 Å), 2 Si at 3.43 Å and 8 Pd (4 at 3.44 and 4 at 3.47 Å)", "Pd1 and Pd2": "4 Ga at 2.56 Å, 4 Pd at 3.17 Å and 4 Ba at 3.44 Å", "Pd3": "3 Ga (2 at 2.54 and 1 at 2.79 Å), 2 Si at 2.54 Å and 4 Ba at 3.47 Å", "Ga1": "4 Pd at 2.54 Å, 4 Si at 3.17 Å and 4 Ba at 3.43 Å", "Ga2": "5 Pd (4 at 2.56 and 1 at 2.79 Å) and 4 Ba at 3.46 Å", "Si": "4 Pd at 2.54 Å, 4 Ga at 3.17 Å and 4 Ba at 3.43 Å"}, "lowest_mixture_of_other_formulas": [{"formula": "BaPd2Ga3", "space_group": "Cmcm", "share_of_atoms": 0.36, "formation_energy_eV_per_atom": -0.683, "structure_is_from": "Alexandria"}, {"formula": "BaPd3Ga2", "space_group": "Imma", "share_of_atoms": 0.36, "formation_energy_eV_per_atom": -0.776, "structure_is_from": "our own calculations"}, {"formula": "BaPdSi", "space_group": "P2_13", "share_of_atoms": 0.18, "formation_energy_eV_per_atom": -0.803, "structure_is_from": "the Materials Project"}, {"formula": "BaPd2Si2", "space_group": "C2/c", "share_of_atoms": 0.1, "formation_energy_eV_per_atom": -0.771, "structure_is_by_analogy": true}], "energy_above_that_mixture_meV_per_atom": 69}, "structure": {"cell": {"a": 4.488, "c": 10.42}, "sites": [["Ba", "2g", 0, 0.5, 0.2506], ["Pd", "1a", 0, 0, 0], ["Pd", "1b", 0.5, 0.5, 0], ["Pd", "2g", 0, 0.5, 0.6148], ["Ga", "1c", 0.5, 0.5, 0.5], ["Ga", "2g", 0, 0.5, 0.8822], ["Si", "1d", 0, 0, 0.5]], "relaxed_in": "r²SCAN", "before_relaxation": {"source": "a calculated one from the Alexandria database", "space_group": "P-4m2", "cell": {"a": 4.546, "c": 10.376}, "sites": [["Ba", "2g", 0, 0.5, 0.2504], ["Pd", "1a", 0, 0, 0], ["Pd", "1b", 0.5, 0.5, 0], ["Pd", "2g", 0, 0.5, 0.6138], ["Ga", "1c", 0.5, 0.5, 0.5], ["Ga", "2g", 0, 0.5, 0.8802], ["Si", "1d", 0, 0, 0.5]]}}, "notes_on_the_results": {"notes": ["The formation energy is relative to bcc Ba, fcc Pd (ferromagnetic in r²SCAN, unlike the real metal; the moments lower that metal by about 10 meV per Pd atom), α-Ga and diamond Si.", "No lower state came from starting with parallel spins."]}, "run_times": {"relaxation_and_ground_state": ["The learned potential PET-MAD, first guess at the structure, which DFT may not use (10 atoms): 12 s on 4 vCPUs (AMD EPYC).", "r²SCAN single point, 5 runs (10 atoms): from 10 s (144 k-points, light settings) to 31 s (432 k-points) on 4 vCPUs (AMD EPYC), summing to 99 s.", "r²SCAN relaxation (10 atoms, 192 k-points, 5 steps): 16 s on 16 vCPUs (AMD EPYC).", "r²SCAN single point with band energies (10 atoms, 216 k-points, bands at 121 k-points): 15 s on 16 vCPUs (AMD EPYC).", "Together these used 16 vCPU-minutes."]}}